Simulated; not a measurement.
{"formula": "YZrGe", "space_group": "P4/nmm", "property": "Bader charges", "method": {"name": "r²SCAN, with Bader's analysis of the density", "program": "our DFT code", "known_error": "In our tests on over 100 crystals, our DFT code's and VASP's mean charges of an element differed by 0.01 e in the median, and by about 0.3 e at most, in perchlorates, where our DFT code's match a calculation with all the electrons."}, "notes": ["A Bader charge is not an oxidation state: in a salt it's usually smaller, and in an alloy it also counts how the atoms share the space.", "Our own script averages the atoms' charges, and gives any maximum of the density on a bond between two like atoms of a non-metal or metalloid to those atoms.", "Electrons between the atoms, as in an electride, count as an atom's unless the density has a maximum there."], "values": {"mean_charges_e": {"Y": 1.59, "Zr": 0.56, "Ge": -2.15}, "mean_basin_volumes_Å3": {"Y": 17.4, "Zr": 19.6, "Ge": 32.6}}, "structure": {"origin_choice": 2, "cell": {"a": 4.194, "c": 7.919}, "sites": [["Y", "2c", 0.25, 0.25, 0.3472], ["Zr", "2a", 0.75, 0.25, 0], ["Ge", "2c", 0.25, 0.25, 0.737]], "relaxed_in": "r²SCAN", "starting_structure": "a calculated one from the Alexandria database"}, "ground_state": {"method": "r²SCAN", "program": "our DFT code", "energy_above_hull_meV_per_atom": 9, "magnetic_order": "none"}, "run_times": {"this_property": ["Our DFT code, r²SCAN single point with Bader charges (6 atoms, 648 k-points): 13 s on 4 vCPUs (AMD EPYC)."]}}